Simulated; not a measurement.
{"formula": "Ba3Fe2O6", "space_group": "I4/mmm", "property": "relaxed structure and formation energy", "method": {"name": "r²SCAN+U (U = 2.5 eV on Fe)", "program": "dft", "known_error": "On oxides and halides with a U in our tests, it missed measured formation enthalpies by 0.03 eV per atom and volumes by 1% on average. Its competing phases and elements may have used any of our builds. Put on one zero, their energies agreed within 0.13 meV per atom in nine of ten, but about one magnetic run in fifty ended in another state."}, "notes": ["A learned potential took the relaxation's first steps, and DFT finished it. No distortion of lower symmetry was looked for, except any that an order of spins or orbitals brings, so the crystal may be unstable against one.", "The hull is built from a list of measured and predicted phases of these elements, in the same method. Most of those were relaxed by a learned potential and then loosely by DFT, which in a few left the potential's cell as it was.", "The energies of the metals with a U, and of O₂, F₂ and Cl₂, each have a shift that is fitted to measured formation enthalpies.", "A label such as Ba1 counts that element's sites, in the structure's order.", "The formation energy is relative to bcc Ba, Fe's fitted energy and O₂'s fitted energy.", "Our list of phases has no other structure of this formula, so none was compared.", "Its gap is called direct or indirect in the zone of the magnetic cell, which is twice as large as the crystal's primitive cell and folds its bands.", "In our tests on oxides, the gap in r²SCAN with a U missed measured ones by 0.5 eV on average, and was about as often too wide as too narrow.", "r²SCAN+U can choose the wrong magnetic order, or give one to a crystal that really has none."], "values": {"formation_energy_eV_per_atom": -2.464, "energy_above_hull_meV_per_atom": 0, "band_gap_eV": 2.09, "gap_is_direct": false, "least_direct_gap_eV": 2.13, "density_g_per_cm3": 5.98, "volume_Å3_per_atom": 15.64, "magnetic_order": "antiferromagnetic", "kind_of_order_is_decided_in_this_method": true, "net_moment_μB_per_formula_unit": 0.0, "dimensions_of_bonding": 3, "is_polar": false, "nearest_neighbours_Å": {"Fe–O": 1.89, "Ba–O": 2.74}, "neighbours": {"Ba1": "8 O at 2.74 Å [distorted BaO₈ cube]", "Ba2": "9 O (1 at 2.74 and 8 at 2.84 Å)", "Fe": "5 O (1 at 1.89 and 4 at 2.03 Å) [FeO₅ square pyramid]", "O1": "1 Fe at 1.89 Å and 5 Ba (1 at 2.74 and 4 at 2.84 Å)", "O2": "2 Fe at 2.03 Å (160° apart) and 4 Ba (2 at 2.74 and 2 at 2.84 Å)"}, "shortest_distances_of_other_pairs_Å": {"Ba–Fe": 3.28, "Ba–Ba": 3.89}, "lowest_mixture_of_other_formulas": [{"formula": "Ba2Fe2O5", "space_group": "P2_1/c", "share_of_atoms": 0.818, "formation_energy_eV_per_atom": -2.365, "structure_is_from": "the Materials Project"}, {"formula": "BaO", "space_group": "Fm-3m", "share_of_atoms": 0.182, "formation_energy_eV_per_atom": -2.833, "structure_is_from": "the Materials Project"}], "energy_above_that_mixture_meV_per_atom": -14}, "structure": {"cell": {"a": 4.003, "c": 21.476}, "sites": [["Ba", "2a", 0, 0, 0], ["Ba", "4e", 0, 0, 0.1809], ["Fe", "4e", 0, 0, 0.3963], ["O", "4e", 0, 0, 0.3083], ["O", "8g", 0, 0.5, 0.0872]], "relaxed_in": "r²SCAN+U (U = 2.5 eV on Fe)", "before_relaxation": {"source": "a calculated one, made by putting other elements into a structure from the Materials Project or the Crystallography Open Database and relaxing it with the learned potential PET-OMat", "space_group": "I4/mmm", "cell": {"a": 4.061, "c": 21.675}, "sites": [["Ba", "2a", 0, 0, 0], ["Ba", "4e", 0, 0, 0.1806], ["Fe", "4e", 0, 0, 0.3961], ["O", "4e", 0, 0, 0.3082], ["O", "8g", 0, 0.5, 0.0869]]}}, "notes_on_the_results": {"notes": ["Through its 8 O, Ba1 shares faces with 2 Ba, edges with 4 Ba and 8 Fe, and corners with 8 Ba. Through its 9 O, Ba2 shares faces with 5 Ba and 4 Fe, edges with 4 Ba, and corners with 8 Ba and 1 Fe. Through its 5 O, Fe shares faces with 4 Ba, edges with 4 Ba, and corners with 1 Ba and 4 Fe (Fe–O–Fe 160°).", "The relaxed crystal is itself among the listed phases, one built by analogy with a form of Sr₃Fe₂O₆.", "Occupations of the d shells' natural orbitals, out of 1 for each spin, with U = 2.5 eV on Fe: Fe, majority 1.00 × 3, 0.98 × 2 and minority 0.27, 0.26, 0.15 × 2, 0.11."]}, "run_times": {"relaxation_and_ground_state": ["r²SCAN+U single point, 12 runs (spin-polarised): from 6 s (11 atoms, 64 k-points) to 31 s (22 atoms, 128 k-points) on 4 vCPUs, summing to 2.8 min.", "r²SCAN+U single point, 2 runs (22 atoms, 36 k-points, spin-polarised, light settings): 6 to 8 s each on 16 vCPUs (AMD EPYC).", "r²SCAN+U search for the lowest filling of the orbitals (11 atoms, 25 k-points, spin-polarised, light settings): 25 s on 4 vCPUs (Intel Xeon Platinum 8488C).", "r²SCAN+U relaxation, 2 runs (spin-polarised): 9 s (11 atoms, 100 k-points, 5 steps) and 30 s (22 atoms, 32 k-points, 6 steps) on 4 vCPUs (AMD EPYC 9R45).", "r²SCAN+U single point (11 atoms, 72 k-points, light settings): 4 s on 4 vCPUs (AMD EPYC 9R45).", "r²SCAN+U single point with band energies, 2 runs (22 atoms, 128 k-points, spin-polarised): 15 s (bands at 11 k-points) and 17 s (bands at 49 k-points) on 16 vCPUs (AMD EPYC).", "r²SCAN+U single point with band energies (22 atoms, 128 k-points, bands at 30 k-points, spin-polarised): 4 s on one H100 GPU.", "r²SCAN+U single point with band energies (22 atoms, 128 k-points, bands at 12 k-points, spin-polarised): 71 s on 4 vCPUs (Intel Xeon Platinum 8259CL).", "Together these used 33 vCPU-minutes and 4 s of an H100."]}}